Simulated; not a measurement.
{"formula": "C9H17B9FeO2", "space_group": "P-1", "property": "effective masses", "method": {"name": "r²SCAN+rVV10 without spin–orbit coupling or phonons, as the bare bands' conductivity masses, averaged over each edge's carriers at 300 K", "program": "The DFT code and BoltzTraP2 26.3.1"}, "notes": ["A carrier's mass is the harmonic mean over directions.", "The distance to the next band is the least at one k-point, among the states within 0.1 eV of the edge.", "A density-of-states mass gives the effective density of states at 300 K, and can lie under the conductivity mass where a band isn't parabolic.", "Values are capped at 50 mₑ. A heavier mass is only rough, and the interpolation's noise can make it far too light.", "Coordinates of k are in the reciprocal axes of the conventional cell.", "The remaining notes are on the crystal's structure and ground state.", "In a crystal of molecules, the gap in r²SCAN+rVV10 was typically 35 to 45% narrower than by G₀W₀ in our tests."], "values": {"electron_mass_mₑ": 13, "electron_masses_by_direction_mₑ": {"at 13° from the normal to the ac plane": 7.0, "at 6° from a": 16, "at 12° from the normal to the ab plane": 43}, "electron_density_of_states_mass_mₑ": 12, "effective_density_of_conduction_states_at_300_K_per_cm3": 1.1e+21, "conduction_bottom_at": "near k = (0.38, 0.19, −0.29)", "distance_to_the_next_conduction_band_eV": 0.0, "hole_mass_mₑ": 34, "hole_masses_by_direction_mₑ": {"at 19° from [01−1]": 17, "at 24° from [1−1−1]": 45, "at 22° from [111]": "over 50"}, "hole_density_of_states_mass_mₑ": 12, "effective_density_of_valence_states_at_300_K_per_cm3": 1.1e+21, "valence_top_at": "Γ", "distance_to_the_next_valence_band_eV": 0.0}, "structure": {"cell": {"a": 6.743, "b": 9.726, "c": 11.378, "alpha": 85.68, "beta": 77.86, "gamma": 73.46}, "sites": [["Fe", "2i", 0.1372, 0.1741, 0.2512], ["H", "2i", 0.0102, 0.4659, 0.1788], ["H", "2i", 0.1231, 0.6048, 0.5915], ["H", "2i", 0.0951, 0.8389, 0.1793], ["H", "2i", 0.1563, 0.3237, 0.6744], ["H", "2i", 0.1784, 0.3645, 0.9335], ["H", "2i", 0.1806, 0.6228, 0.3108], ["H", "2i", 0.2095, 0.2066, 0.4851], ["H", "2i", 0.2611, 0.0605, 0.8397], ["H", "2i", 0.3149, 0.0579, 0.1644], ["H", "2i", 0.3258, 0.8414, 0.4025], ["H", "2i", 0.4204, 0.3222, 0.1121], ["H", "2i", 0.3886, 0.5357, 0.7282], ["H", "2i", 0.3702, 0.5941, 0.0755], ["H", "2i", 0.4304, 0.6435, 0.4804], ["H", "2i", 0.4669, 0.0536, 0.5866], ["H", "2i", 0.4433, 0.8799, 0.0026], ["H", "2i", 0.462, 0.8406, 0.6986], ["B", "2i", 0.3199, 0.2849, 0.7076], ["B", "2i", 0.3309, 0.3095, 0.8609], ["B", "2i", 0.3467, 0.941, 0.2287], ["B", "2i", 0.3783, 0.1337, 0.8076], ["B", "2i", 0.4189, 0.6627, 0.1407], ["B", "2i", 0.4355, 0.7025, 0.3844], ["B", "2i", 0.4431, 0.4094, 0.7445], ["B", "2i", 0.4602, 0.8326, 0.1003], ["B", "2i", 0.4903, 0.8773, 0.3457], ["C", "2i", -0.0061, 0.189, 0.1365], ["C", "2i", 0.0115, 0.9272, 0.6564], ["C", "2i", 0.035, 0.3562, 0.3568], ["C", "2i", 0.106, 0.394, 0.2352], ["C", "2i", 0.2105, 0.2574, 0.3974], ["C", "2i", 0.2464, 0.8155, 0.2063], ["C", "2i", 0.2984, 0.6812, 0.2875], ["C", "2i", 0.3224, 0.3178, 0.1995], ["C", "2i", 0.3855, 0.2342, 0.3004], ["O", "2i", 0.1046, 0.7995, 0.936], ["O", "2i", 0.1138, 0.991, 0.5958]], "relaxed_in": "r²SCAN+rVV10", "starting_structure": "a measured one from the Crystallography Open Database"}, "ground_state": {"method": "r²SCAN+rVV10", "program": "dft", "energy_above_hull_meV_per_atom": 280, "magnetic_order": "none"}, "notes_on_the_results": {"notes": ["Holes, whose edge lies at Γ: 17.1 mₑ at 19° from [01−1], 45.1 at 24° from [1−1−1] and 140 at 22° from [111], with a harmonic mean of 34.2. Their density-of-states mass, with all bands and valleys, is 12.2 mₑ. At the edge's own wavevector, the next band lies 0.08 eV lower. Among the states within 0.1 eV of the edge, that vertical distance falls to zero.", "The remaining notes are on the crystal's structure and ground state.", "Its volume ends 8% smaller than in the measured structure from which it began. The calculation leaves out thermal and zero-point expansion."], "on_the_method": {"known_error": "We have no test on crystals of molecules or on bands as narrow as its electrons' and holes', whose masses depend strongly on the functional, and whose real carriers often hop as small polarons."}}, "run_times": {"this_property": ["r²SCAN+rVV10 single point with band energies, 5 runs (76 atoms, 18 k-points): from 13 s (bands at 1 k-point) to 2.4 min (bands at 320 k-points) on 16 vCPUs, summing to 5.6 min.", "BoltzTraP2, band interpolation and Boltzmann transport (76 atoms, 6 bands, 274 irreducible k-points): 3 s on 4 vCPUs (Intel Xeon).", "Together these used 90 vCPU-minutes."]}}